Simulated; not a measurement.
{"formula": "LuAsP4", "space_group": "P2_1/m", "property": "refractive index and optical absorption", "method": {"name": "r²SCAN by independent particles, moved to HSE06's gap, without excitons, local fields, phonons or spin–orbit coupling", "program": "dft", "known_error": "In our tests on 54 crystals with direct gaps over 1.2 eV, it missed the refractive index measured below the gap by 3% on average, while Abbe numbers were about a quarter too high, and absorption near the edge was often only half the measured."}, "notes": ["Coordinates of k are in the reciprocal axes of the conventional cell."], "caution": "Some of these results are doubtful; see the notes after them.", "values": {"refractive_index_at_long_wavelengths": 3.48, "electronic_permittivity": 12.1, "refractive_index_at_589_nm": 4.02, "refractive_index_at_589_nm_by_polarisation": {"at 6° from c": 3.68, "along b": 4.07, "nearly perpendicular to the bc plane": 4.29}, "birefringence_at_long_wavelengths": 0.195, "birefringence_at_589_nm": 0.605, "abbe_number": null, "onset_of_direct_absorption_at_1_per_μm_eV": 1.21, "onset_above_band_gap_eV": 0.44, "onset_of_direct_absorption_at_10_per_μm_eV": 2.15, "direct_absorption_at_589_nm_per_μm": 8.5, "efficiency_of_an_ideal_solar_cell_0.5_μm_thick_by_direct_absorption_percent": 17.5}, "structure": {"cell": {"a": 4.953, "b": 9.42, "c": 5.342, "beta": 102.05}, "sites": [["Lu", "2e", 0.0161, 0.25, 0.1569], ["As", "2e", 0.746, 0.25, 0.6144], ["P", "4f", 0.2851, 0.0257, 0.9053], ["P", "4f", 0.3825, 0.0904, 0.5455]], "relaxed_in": "r²SCAN", "starting_structure": "a calculated one, made by putting other elements into a structure from the Materials Project or the Crystallography Open Database and relaxing it with the learned potential PET-OMat"}, "ground_state": {"method": "r²SCAN", "program": "dft", "energy_above_hull_meV_per_atom": 27, "magnetic_order": "none"}, "notes_on_the_results": {"notes": ["Every transition is moved up by 0.32 eV, which makes the least direct gap 1.14 eV, as in HSE06. The band gap in HSE06 is 0.77 eV, and without phonons nothing is absorbed between the two.", "The transition across r²SCAN's least direct gap, at a point near k = (0, 0.18, 0.5), is weak: its Kane energy 2|p|²/m is 0.35 eV, as a mean over polarisations. The first transition at that point whose mean Kane energy is 1 eV or more lies 1.34 eV higher.", "Some polarisation reaches 1 per μm at 1.15 eV, and at 1.51 eV all of them do, a spread of 0.36 eV. The first polarisation lies at 8° from c and the last at 37° from a, 73° apart.", "Up to 8 eV, the mean ε₂, smoothed by 0.1 eV, has a peak of 17 at 5.1 eV.", "Light of 589 nm lies above the direct gap, so the index there is the real part of a complex one, which we haven't tested and which can change fast with the wavelength. The mean index rises by 0.3099 from 656 to 486 nm, for an Abbe number of 9.8, which doesn't count, since the crystal absorbs at or near those wavelengths.", "Sunlight (AM1.5G) offers 56.2 mA/cm² above the band gap of 0.77 eV, of which a film 500 nm thick on a mirror, with no reflection at its front, absorbs 39.4 by direct transitions. With only the radiative loss of a perfect absorber with that gap, a film's efficiency would be 17.5%. With so indirect a gap a real film also absorbs with a phonon's help, as silicon does, and could be far more efficient.", "The onsets share the error of HSE06's gap. In our tests on 27 semiconductors to which it gave under 1 eV, HSE06 missed the measured gap by 0.2 eV on average.", "The remaining notes are on the crystal's structure and ground state.", "In r²SCAN, a gap as narrow as this crystal's is often half the real one, or less."]}, "run_times": {"this_property": ["HSE06 single point with band energies (12 atoms, 72 k-points, bands at 9 k-points): 36 s on 16 vCPUs (Intel Xeon).", "r²SCAN single point with independent-particle optics (12 atoms, 144 k-points, 118 bands, k·p interpolation between the k-points): 1.8 min on 4 vCPUs (Intel Xeon).", "r²SCAN single point with independent-particle optics (12 atoms, 144 k-points, 1 k-point for the optics, 28 empty bands): 58 s on 4 vCPUs (Intel Xeon).", "Together these used 21 vCPU-minutes."]}}